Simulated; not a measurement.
{"formula": "Ba(N3)2", "space_group": "P2_1/m", "property": "relaxed structure and ground state", "method": {"name": "PBE0", "program": "dft", "in_general": "The crystal is relaxed with density functional theory in a plane-wave PAW code, using PBE0, a hybrid functional with a quarter of exact exchange, with spin. DFT starts from a learned potential's guess (PET-MAD or PET-OMat) where that lies near the starting structure, and from the starting structure too where the guess goes far. A few collinear magnetic orders are tried wherever a moment survives, and the relaxation keeps the starting symmetry unless such an order lowers it. All this is at 0 K, for perfectly ordered crystals, without zero-point energy, spin–orbit coupling, a Hubbard U or long-range dispersion forces. Here r²SCAN relaxes each crystal first and searches its magnetic orders. PBE0 then relaxes it again on a coarser k-mesh, and its energy is corrected to the usual mesh by the change that r²SCAN shows between the two. In HSE06, where we tested it, that leaves an error of about 2 meV per atom in an insulator, and up to 20 in a metal. Where both functionals give a crystal no moments and a gap of over 0.15 eV, and r²SCAN shows that the coarser mesh displaces its structure, that is corrected in the same way."}, "values": {"volume_Å3_per_atom": 16.46, "density_g_per_cm3": 3.19, "formation_energy_eV_per_atom": -0.108, "band_gap_eV": 5.87, "least_direct_gap_eV": 5.87, "magnetic_order": "none"}, "structure": {"cell": {"a": 5.474, "b": 4.399, "c": 9.696, "beta": 99.13}, "sites": [["Ba", "2e", 0.1728, 0.25, 0.2185], ["N", "2e", 0.1399, 0.25, 0.903], ["N", "2e", 0.3488, 0.25, 0.8897], ["N", "2e", 0.5562, 0.25, 0.8789], ["N", "2e", 0.7113, 0.25, 0.3387], ["N", "2e", 0.7441, 0.25, 0.4604], ["N", "2e", 0.7764, 0.25, 0.5824]], "relaxed_in": "PBE0", "starting_structure": "a measured one from the Crystallography Open Database", "before_relaxation": {"space_group": "P2_1/m", "cell": {"a": 5.448, "b": 4.399, "c": 9.613, "beta": 99.64}, "sites": [["Ba", "2e", 0.1712, 0.25, 0.2179], ["N", "2e", 0.1389, 0.25, 0.9044], ["N", "2e", 0.3509, 0.25, 0.8921], ["N", "2e", 0.562, 0.25, 0.8822], ["N", "2e", 0.7114, 0.25, 0.3358], ["N", "2e", 0.7412, 0.25, 0.4589], ["N", "2e", 0.7743, 0.25, 0.5831]]}}, "measured": ["Measured at an unlisted temperature: a = 5.448 Å, b = 4.399 Å, c = 9.613 Å and β = 99.64° (Reckeweg and Simon, Zeitschrift für Naturforschung B 58, 1097, 2003; COD 7222769). The relaxed volume is 1.5% larger. In the measured cell, the relaxed fractional coordinates put every atom within 0.05 Å of its measured place."], "notes_on_the_results": {"notes": ["Relaxed Ba(N₃)₂: space group P2_1/m, 14 atoms in the primitive cell, 16.46 Å³ per atom, 3.19 g/cm³", "Neighbours: Ba has 9 N at 2.89 to 3.04 Å [2 more N at 3.47 to 3.57 Å]. N1 has 1 N at 1.17 Å and 3 Ba (2 at 2.92 and 1 at 3.04 Å). N2 and N5 have 2 N at 1.16 to 1.17 Å (179 to 180° apart). N3, N4 and N6 have 1 N at 1.16 to 1.17 Å and 2 Ba at 2.89 to 2.99 Å.", "Formation energy: −0.108 eV per atom, from bcc Ba (space group Im-3m) and N₂ molecules.", "Magnetism: no moments.", "r²SCAN had relaxed the crystal to 16.25 Å³ per atom.", "Band gap (PBE0): 5.87 eV, direct, at Γ. On this structure r²SCAN's gap is 4.29 eV, and direct."]}, "run_times": {"this_calculation": ["r²SCAN single point, 4 runs (14 atoms): from 5 s (18 k-points) to 28 s (48 k-points, spin-polarised) on 4 vCPUs, summing to 60 s.", "r²SCAN relaxation (14 atoms, 48 k-points, 8 steps): 21 s on 16 vCPUs (AMD EPYC).", "PBE0 relaxation (14 atoms, 18 k-points, 6 steps): 1.9 min on 16 vCPUs (AMD EPYC).", "r²SCAN single point with band energies (14 atoms, 48 k-points, bands at 112 k-points): 5 s on 16 vCPUs (AMD EPYC).", "r²SCAN single point with band energies (14 atoms, 48 k-points, bands at 5 k-points): 8 s on 4 vCPUs (Intel Xeon).", "PBE0 single point with band energies (14 atoms, 24 k-points, bands at 1 k-point): 48 s on 16 vCPUs (Intel Xeon).", "Together these used 54 vCPU-minutes."]}}